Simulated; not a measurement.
{"formula": "V2(HPO4)3(PO4)", "space_group": "P1", "property": "effective masses", "method": {"name": "r²SCAN+U without spin–orbit coupling or phonons, as the bare bands' conductivity masses, averaged over each edge's carriers at 300 K", "program": "The DFT code and BoltzTraP2 26.3.1"}, "notes": ["A carrier's mass is the harmonic mean over directions.", "The distance to the next band is the least at one k-point, among the states within 0.1 eV of the edge.", "A density-of-states mass is that of one band with both spins which would hold as many carriers.", "The moments are held in their order, which a real crystal may have lost at 300 K. Another order, even of nearly the same energy, can halve or double a heavy mass.", "These masses can depend strongly on the U, and with the same U two codes differed by a quarter in one of our tests. Real carriers in such a crystal may hop as small polarons, which are left out.", "Coordinates of k are in the reciprocal axes of the conventional cell.", "The remaining notes are on the crystal's structure and ground state.", "r²SCAN+U can choose the wrong magnetic order, or give one to a crystal that really has none.", "A U can give moments to a compound with one d electron that really has none, as it does the metal SrVO₃, and VO₂, whose ions really pair."], "caution": "Some of these results are doubtful; see the notes after them.", "values": {"electron_mass_mₑ": 2.8, "electron_masses_by_direction_mₑ": {"at 3° from a": 1.4, "at 15° from [011]": 3.9, "at 9° from [01−1]": 7.3}, "electron_density_of_states_mass_mₑ": 2.3, "effective_density_of_conduction_states_at_300_K_per_cm3": 8.8e+19, "conduction_bottom_at": "zone-boundary point k = (0.5, −0.5, 0)", "distance_to_the_next_conduction_band_of_its_spin_eV": 0.06, "distance_to_the_conduction_bottom_of_the_other_spin_eV": 0.08, "hole_mass_mₑ": 12, "hole_masses_by_direction_mₑ": {"at 7° from [1−11]": 6.1, "at 28° from a": 14, "at 12° from [111]": 40}, "hole_density_of_states_mass_mₑ": 6.6, "effective_density_of_valence_states_at_300_K_per_cm3": 4.2e+20, "valence_top_at": "zone-boundary point k = (0.5, 0, 0)", "distance_to_the_next_valence_band_of_its_spin_eV": 0.63, "distance_to_the_valence_top_of_the_other_spin_eV": 0.72}, "structure": {"cell": {"a": 4.857, "b": 7.073, "c": 7.942, "alpha": 89.91, "beta": 90.37, "gamma": 104.14}, "sites": [["V", "1a", 0, 0, 0], ["V", "1a", 0.4976, 0.5041, 0.4959], ["H", "1a", 0.3366, 0.0726, 0.5961], ["H", "1a", 0.6533, 0.9361, 0.3956], ["H", "1a", 0.9566, 0.489, 0.9826], ["P", "1a", 0.1137, 0.7654, 0.655], ["P", "1a", 0.3813, 0.7297, 0.147], ["P", "1a", 0.6137, 0.2667, 0.8436], ["P", "1a", 0.8818, 0.2425, 0.3375], ["O", "1a", 0.0537, 0.8306, 0.8322], ["O", "1a", 0.1567, 0.3489, 0.4272], ["O", "1a", 0.1894, 0.8796, 0.1518], ["O", "1a", 0.2307, 0.5455, 0.0649], ["O", "1a", 0.2303, 0.9477, 0.5464], ["O", "1a", 0.3118, 0.6304, 0.665], ["O", "1a", 0.3453, 0.1694, 0.9437], ["O", "1a", 0.473, 0.7096, 0.3311], ["O", "1a", 0.5205, 0.2968, 0.6627], ["O", "1a", 0.6565, 0.8371, 0.0527], ["O", "1a", 0.6849, 0.3784, 0.3267], ["O", "1a", 0.7615, 0.0602, 0.4456], ["O", "1a", 0.7602, 0.4615, 0.9227], ["O", "1a", 0.8128, 0.1272, 0.8393], ["O", "1a", 0.8385, 0.6574, 0.5666], ["O", "1a", 0.9438, 0.1766, 0.1609]], "relaxed_in": "r²SCAN+U (U = 1 eV on V)", "starting_structure": "a calculated one from the Alexandria database"}, "ground_state": {"method": "r²SCAN+U", "program": "dft", "energy_above_hull_meV_per_atom": 46, "magnetic_order": "ferromagnetic", "kind_of_order_is_decided_in_this_method": false}, "notes_on_the_results": {"notes": ["The gap of these bands, 0.92 eV, is well under HSE06's, 2.26, but HSE06 can overstate the gaps of such compounds, so either may be the nearer.", "The remaining notes are on the crystal's structure and ground state.", "The magnetic order is undecided, since the lowest states are too close to rank with confidence.", "The gap depends on the order: in r²SCAN+U and on the same k-points, another state, with opposed spins and no net moment, has a gap that is 0.07 eV wider."], "on_the_method": {"known_error": "We have no test on magnets or on bands as narrow as its holes', whose masses depend strongly on the functional and the U, and whose real carriers often hop as small polarons."}}, "run_times": {"this_property": ["r²SCAN+U single point with band energies, 5 runs (25 atoms, 160 k-points, spin-polarised): from 91 s (bands at 293 k-points) to 4.7 min (bands at 276 k-points) on 16 vCPUs (Intel Xeon), summing to 15 min.", "BoltzTraP2, band interpolation and Boltzmann transport (25 atoms, 8 bands, 635 irreducible k-points): 7 s on 4 vCPUs (AMD EPYC).", "Together these used 4.0 vCPU-hours."]}}